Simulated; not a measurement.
{"formula": "Cu4Se3S", "space_group": "Pmn2_1", "property": "relaxed structure and formation energy", "method": {"name": "r²SCAN", "program": "dft", "known_error": "On compounds other than oxides and halides in our tests, it missed measured formation enthalpies by 0.06 eV per atom and volumes by 1.6% on average. Its competing phases and elements may have used any of our builds. Put on one zero, their energies agreed within 0.13 meV per atom in nine of ten, but about one magnetic run in fifty ended in another state."}, "notes": ["A learned potential took the relaxation's first steps, and DFT finished it. No distortion of lower symmetry was looked for, except any that an order of spins or orbitals brings, so the crystal may be unstable against one.", "The hull is built from a list of measured and predicted phases of these elements, in the same method. Most of those were relaxed by a learned potential and then loosely by DFT, which in a few left the potential's cell as it was.", "In our tests the cohesive energies of 22 transition metals missed by 0.4 eV per atom on average, and a compound carries its elements' errors in proportion.", "The states at the Fermi level are averaged over about 0.1 eV.", "A label such as Cu1 counts that element's sites, in the structure's order.", "The formation energy is relative to fcc Cu, trigonal Se and orthorhombic S₈.", "Our list of phases has no other structure of this formula, so none was compared."], "values": {"formation_energy_eV_per_atom": -0.196, "energy_above_hull_meV_per_atom": 34, "cohesive_energy_eV_per_atom": 3.46, "band_gap_eV": 0.0, "states_at_fermi_level_per_eV_per_atom": 0.75, "unenhanced_sommerfeld_coefficient_mJ_per_K2_per_mol_of_atoms": 1.77, "density_g_per_cm3": 5.62, "volume_Å3_per_atom": 19.33, "magnetic_order": "none", "dimensions_of_bonding": 3, "is_polar": true, "nearest_neighbours_Å": {"Cu–S": 2.22, "Cu–Se": 2.35}, "neighbours": {"Cu1": "1 S at 2.23 Å and 3 Se (1 at 2.36 and 2 at 2.37 Å) [CuSSe₃ tetrahedron, angles 103 to 116°]", "Cu2": "1 S at 2.22 Å and 3 Se at 2.37 Å [CuSSe₃ tetrahedron, angles 102 to 116°]", "Cu3": "1 S at 2.23 Å and 3 Se (1 at 2.35 and 2 at 2.37 Å) [CuSSe₃ tetrahedron, angles 103 to 116°]", "Se1": "4 Cu (1 at 2.36 and 3 at 2.37 Å)", "Se2": "4 Cu (1 at 2.35 and 3 at 2.37 Å)", "S": "4 Cu (1 at 2.22 and 3 at 2.23 Å)"}, "shortest_distances_of_other_pairs_Å": {"Cu–Cu": 3.51}, "lowest_mixture_of_other_formulas": [{"formula": "Cu3Se2S", "space_group": "Cmcm", "share_of_atoms": 0.75, "formation_energy_eV_per_atom": -0.239, "structure_is_from": "OQMD"}, {"formula": "CuSe", "space_group": "P-3m1", "share_of_atoms": 0.25, "formation_energy_eV_per_atom": -0.203, "structure_is_from": "our own calculations"}], "energy_above_that_mixture_meV_per_atom": 34}, "structure": {"cell": {"a": 7.463, "b": 6.389, "c": 6.485}, "sites": [["Cu", "2a", 0, 0.1487, 0], ["Cu", "2a", 0, 0.8306, 0.4808], ["Cu", "4b", 0.2394, 0.6756, 0.9993], ["Se", "2a", 0, 0.1655, 0.6366], ["Se", "4b", 0.2506, 0.6677, 0.6367], ["S", "2a", 0, 0.8292, 0.1382]], "relaxed_in": "r²SCAN", "before_relaxation": {"source": "a calculated one from the Alexandria database", "space_group": "Pmn2_1", "cell": {"a": 7.582, "b": 6.491, "c": 6.492}, "sites": [["Cu", "2a", 0, 0.1487, 0], ["Cu", "2a", 0, 0.8334, 0.4777], ["Cu", "4b", 0.2393, 0.6747, 0.9986], ["Se", "2a", 0, 0.1666, 0.6331], ["Se", "4b", 0.2498, 0.6683, 0.6326], ["S", "2a", 0, 0.829, 0.133]]}}, "notes_on_the_results": {"notes": ["Through its 3 Se and 1 S, each Cu shares corners with 12 Cu (Cu–S/Se–Cu 103 to 114°).", "The relaxed crystal is itself among the listed phases, one from Alexandria.", "No lower state came from starting with parallel or opposed spins."]}, "run_times": {"relaxation_and_ground_state": ["The learned potential PET-MAD, first guess at the structure, which DFT may not use (16 atoms): 12 s on 4 vCPUs (AMD EPYC).", "r²SCAN single point, 2 runs (16 atoms): 47 s (120 k-points, light settings) and 66 s (36 k-points, spin-polarised) on 4 vCPUs (Intel Xeon).", "r²SCAN single point, 10 runs (16 atoms): from 13 s to 44 s (both of those: 120 k-points, spin-polarised, light settings) on 16 vCPUs, summing to 4.6 min.", "r²SCAN relaxation (16 atoms, 128 k-points, 6 steps): 36 s on 16 vCPUs (Intel Xeon).", "r²SCAN single point with band energies (16 atoms, 150 k-points, bands at 148 k-points): 43 s on 16 vCPUs (Intel Xeon).", "Together these used 1.7 vCPU-hours."]}}